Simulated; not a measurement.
{"formula": "TiSnO4", "space_group": "Cm", "property": "spontaneous polarisation and its reversal", "method": {"name": "r²SCAN, by the Berry phase along a path from a relaxed non-polar structure, at 0 K", "program": "The DFT code, with our own scripts for that structure, the path, the branch and the barrier", "known_error": "The error of these figures isn't known, since our tests against measurement counted no such run."}, "notes": ["Of five far references that were found, DFT was given only the two that a learned potential, PET-OMat, chose after relaxing each itself. No value here is the potential's.", "References were sought only in the crystal's primitive cell. An antipolar order that needs a larger cell wasn't tried, and could lie far lower, even below the crystal.", "The search can miss a real ferroelectric, as in our tests it did NaNO₂, which reverses by turning its groups.", "Where a cation has a lone pair, as Pb, Bi and Sn can, r²SCAN can greatly overstate the polar distortion, as it did in PbTiO₃ and Sn₂P₂S₆.", "The values leave out spin–orbit coupling.", "The remaining notes are on the crystal's structure and ground state.", "The gap in r²SCAN is typically 20 to 30% too narrow, by our tests."], "caution": "Some of these results are doubtful; see the notes after them.", "values": {"spontaneous_polarisation_μC_per_cm2": null, "switching_barrier_upper_bound_meV_per_atom": null, "polar_well_depth_upper_bound_meV_per_atom": null, "ideal_switching_field_upper_bound_MV_per_cm": null}, "structure": {"cell": {"a": 9.078, "b": 6.603, "c": 7.346, "beta": 112.33}, "sites": [["Ti", "2a", 0, 0, 0], ["Ti", "2a", 0.02, 0, 0.5073], ["Ti", "2a", 0.3414, 0, 0.8175], ["Sn", "2a", 0.343, 0, 0.317], ["Sn", "2a", 0.6761, 0, 0.1499], ["Sn", "2a", 0.6811, 0, 0.6532], ["O", "2a", 0.1153, 0, 0.7772], ["O", "2a", 0.2446, 0, 0.5303], ["O", "2a", 0.4383, 0, 0.1052], ["O", "2a", 0.5667, 0, 0.8463], ["O", "2a", 0.7909, 0, 0.4534], ["O", "2a", 0.9136, 0, 0.1893], ["O", "4b", 0.0144, 0.297, 0.4802], ["O", "4b", 0.1692, 0.1922, 0.1442], ["O", "4b", 0.351, 0.3019, 0.829]], "relaxed_in": "r²SCAN", "starting_structure": "a calculated one from the Materials Project"}, "ground_state": {"method": "r²SCAN", "program": "dft", "energy_above_hull_meV_per_atom": 34, "magnetic_order": "none"}, "notes_on_the_results": {"notes": ["This run failed a check, so its figures are only in these notes, as calculated, and aren't given as values. The route that was found is so long and so high that it says little of the crystal's own polarisation.", "The polarisation came out as 30.7 μC/cm², along [1 0 0.55]. The polarisation is the change from the reference, a non-polar structure halfway to the reversed crystal, on the one branch that the Berry phase follows over 11 points of a path from there to the crystal, which are interpolated and not relaxed. It is the charge that this route carries, and one that moves other atoms, or turns whole molecules, can give another size or the opposite sign.", "Relaxed with its symmetry held, the reference has space group P-1, and came out 375 meV per atom above the crystal.", "With its own axes and origin, it has a = 5.837 Å, b = 6.355 Å, c = 7.129 Å, alpha = 75.95°, beta = 73.17° and gamma = 62.79°, with Ti at 1a (0, 0, 0), Ti at 2i (0.1549, 0.2192, 0.5938), Sn at 1c (0, 0.5, 0), Sn at 2i (0.4461, 0.4923, 0.2387), O at 1f (0.5, 0, 0.5), O at 1h (0.5, 0.5, 0.5), O at 2i (0.1061, 0.4205, 0.3518), O at 2i (0.1447, 0.8354, 0.2599), O at 2i (0.1687, 0.7497, 0.8365), O at 2i (0.2024, 0.1918, 0.8509) and O at 2i (0.3902, 0.3525, 0.0246).", "From the reference to the crystal, the crystal's sites move along the polarisation by Ti1 +0.58, Ti2 −0.72, Ti3 +0.32, Sn1 −0.23, Sn2 +0.73, Sn3 +0.29, O1 −0.02, O2 −0.56, O3 +0.51, O4 −0.43, O5 +0.39, O6 −0.07, O7 −0.13, O8 +0.29 and O9 −0.06 Å, measured from the mean of the O atoms. The largest shift in any direction is 1.43 Å, of Ti.", "Barrier to reversal: at most 433 meV per atom, at 58% of the way from the crystal to the reference. The points between the two are interpolated and not relaxed, so the hump may be far smaller or absent on a better path, and another route could be easier. Without the hump, the barrier would be the reference's own height.", "Ideal switching field: at most 441 MV/cm, from the path's steepest slope of the energy against the polarisation, with the whole crystal turning over at once. Real crystals switch at far lower fields, by moving the walls between domains, if they don't break down first.", "The path has a gap at every point that was calculated, and the reference's is 2.07 eV.", "Another reference, in space group P-1, lies 166 meV per atom above the crystal, so the polar well is at most that deep. Its unrelaxed path's barrier is 797 meV per atom. By that route the polarisation would be 142 μC/cm² along [0.55 0 −1], since other atoms end in other places, and so more or less charge is carried across the crystal.", "The search found only far references, which take a large shear, or a shift of over 1.2 Å for some atom or 0.56 Å as a root mean square. A real crystal may well not switch by so long a route.", "A path with a barrier of over 300 meV per atom doesn't show that a field could reverse the crystal.", "The remaining notes are on the crystal's structure and ground state.", "Another structure of this formula, one from the Materials Project in space group Cmmm, lies 9 meV per atom below the crystal."]}, "run_times": {"this_property": ["The learned potential PET-OMat, screening of polarisation-switching paths (18 atoms, 5 paths): 24 s on 4 vCPUs (AMD EPYC).", "r²SCAN relaxation, 4 runs (18 atoms, 48 k-points): from 7 s (2 steps) to 23 s (12 steps) on 16 vCPUs (AMD EPYC), summing to 58 s.", "r²SCAN single point, 2 runs (18 atoms, 210 k-points): 14 to 15 s each on 16 vCPUs (AMD EPYC).", "r²SCAN single point with band energies, 5 runs (18 atoms, 48 k-points): from 8 s (bands at 29 k-points) to 13 s (bands at 179 k-points) on 16 vCPUs (AMD EPYC), summing to 49 s.", "r²SCAN single point with Berry-phase polarisation, 21 runs (18 atoms, 180 k-points): 42 to 78 s each on 16 vCPUs, summing to 22 min.", "Together these used 6.5 vCPU-hours."]}}